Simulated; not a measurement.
{"formula": "La5NiRe3O16", "space_group": "P-1", "property": "band gap and magnetic moments under pressure", "method": {"name": "r²SCAN+U (U = 2.4 eV on Ni), from cells of slightly less and more volume with the shape and atoms relaxed, at 0 K", "program": "dft", "known_error": "In our tests of r²SCAN on nine mostly stiff crystals without moments, the gap's dE/d ln V was on average 1.0 eV from the measured one and its dE/dP 7 meV per GPa, though a soft crystal's error per GPa can be many times that, and those tests say nothing of a magnet's slopes."}, "notes": ["The slopes leave out spin–orbit coupling, which can change them.", "The remaining notes are on the crystal's structure and ground state.", "The magnetic orders were compared without spin–orbit coupling, which is strong on Re, and can change which is lowest.", "r²SCAN+U can choose the wrong magnetic order, or give one to a crystal that really has none."], "caution": "Some of these results are doubtful; see the notes after them.", "structure": {"cell": {"a": 5.635, "b": 5.637, "c": 10.166, "alpha": 93.51, "beta": 93.25, "gamma": 90.83}, "sites": [["La", "1a", 0, 0, 0], ["La", "2i", 0.033, 0.5051, 0.7032], ["La", "2i", 0.4868, 0.9745, 0.3038], ["Ni", "1h", 0.5, 0.5, 0.5], ["Re", "1b", 0, 0, 0.5], ["Re", "2i", 0.444, 0.4436, 0.1048], ["O", "2i", 0.0696, 0.0725, 0.6851], ["O", "2i", 0.1846, 0.286, 0.4663], ["O", "2i", 0.2251, 0.2208, 0.1752], ["O", "2i", 0.2285, 0.6953, 0.134], ["O", "2i", 0.3012, 0.8073, 0.4987], ["O", "2i", 0.2973, 0.7641, 0.8654], ["O", "2i", 0.3104, 0.3046, 0.9348], ["O", "2i", 0.4571, 0.4559, 0.6986]], "relaxed_in": "r²SCAN+U (U = 2.4 eV on Ni)", "starting_structure": "a measured one from the Crystallography Open Database"}, "values": {"gap_slope_with_pressure_meV_per_GPa": -4.0, "gap_slope_with_log_volume_eV": 0.61, "least_direct_gap_slope_with_log_volume_eV": 0.43, "log_moment_slope_with_log_volume": 0.1, "hydrostatic_bulk_modulus_GPa": 152}, "ground_state": {"method": "r²SCAN+U", "program": "dft", "energy_above_hull_meV_per_atom": 16, "band_gap_eV": 0.42, "band_gap_with_spin_orbit_eV": 0.44, "magnetic_order": "ferrimagnetic"}, "notes_on_the_results": {"notes": ["With 2% less and more volume (steps of 0.02 in ln V), and the shape and atoms relaxed, in the same magnetic order, the pressure changes by +3.20 and −2.87 GPa, which is a bulk modulus of 152 GPa. Each 1% of volume changes a by 0.29%, b by 0.27% and c by 0.44%, and the angles too.", "The r²SCAN+U gap changes by −12 meV when squeezed and by +12 meV when stretched, so dE/d ln V is 0.61 eV and dE/dP is −4.0 meV per GPa.", "The least direct gap changes by −11 meV when squeezed and by +7 meV when stretched, so its dE/d ln V is 0.43 eV and its dE/dP is −2.9 meV per GPa.", "The integral of the spin density's size, which is 0.16 μB per atom, changes by −0.20% when squeezed and by +0.19% when stretched, so d ln m/d ln V is 0.10.", "A slope of under 1 eV in the volume is within the method's error, so even its sign is unsure.", "The remaining notes are on the crystal's structure and ground state.", "The crystal has moments on Re, which has no U, and in our tests on such compounds the gap in r²SCAN+U was typically a third of HSE06's."]}, "run_times": {"this_property": ["r²SCAN+U relaxation in a fixed cell, 9 runs (25 atoms, 128 k-points, spin-polarised): from 84 s (3 steps) to 3.4 min (7 steps) on 16 vCPUs (AMD EPYC), summing to 23 min.", "r²SCAN+U single point with band energies, 3 runs (25 atoms, 128 k-points, spin-polarised): from 56 s to 69 s (both of those: bands at 64 k-points) on 16 vCPUs, summing to 3.1 min.", "Together these used 7.1 vCPU-hours."]}}